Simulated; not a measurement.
{"formula": "EuAs2O6", "space_group": "P-31m", "property": "optical response and colour of a metal", "method": {"name": "r²SCAN", "program": "dft", "known_error": "In our tests on 21 metals, its reflectance near 633 nm missed the measured one by 4 percentage points in the median, but by 19 to 28 in copper, TiN and AuAl₂, and in an earlier test by 38 in VN."}, "notes": ["The spectrum is that of independent particles, without local fields or spin–orbit coupling. The free electrons' damping isn't calculated, but taken as 0.1 eV. The transitions between bands are smeared by 0.1 eV, and their lifetimes, which would smooth peaks and dips, are left out.", "A reflectance is a flat surface's at normal incidence, and the colour is that of its mirror reflection in daylight. They and ε are means over polarisations. The film is free-standing and has that mean ε, and the sunlight is AM1.5G. The sphere is far smaller than the wavelength, and a value for a range is a mean over photon energy.", "These are the figures of the magnetic order that is given, and can change much with that order. The plasma energy and colour can be far off if the moments are false. r²SCAN misplaces the f levels of Eu, so the transitions from or to them are unreliable.", "The remaining notes are on the crystal's structure and ground state.", "r²SCAN can make the volume of a compound of divalent Eu 5% too small.", "Going by its formulas, the lowest mixture of competing phases holds more trivalent Eu than the crystal does. r²SCAN binds that ion too weakly, and so puts the crystal too low against that mixture, by up to about 70 meV per atom.", "r²SCAN can choose the wrong magnetic order in a metal."], "caution": "Some of these results are doubtful; see the notes after them.", "structure": {"cell": {"a": 4.901, "c": 5.372}, "sites": [["Eu", "1a", 0, 0, 0], ["As", "2d", "1/3", "2/3", 0.5], ["O", "6k", 0.3822, 0, 0.3062]], "relaxed_in": "r²SCAN", "starting_structure": "a calculated one from the Open Quantum Materials Database"}, "values": {"unscreened_plasma_energy_of_free_electrons_eV": null, "polarisation_of_plasmon_and_onset": "none, as they are those of the mean ε", "lowest_plasmon_eV": null, "interband_onset_eV": null, "reflectance_percent": {"450 nm": 10, "550 nm": 8, "633 nm": 6, "650 nm": 6}, "permittivity_at_633_nm": {"ε1": 2.6, "ε2": 0.31}, "interband_ε2": {"0.5 eV": 4.9, "0.75 eV": 2.4, "1 eV": 3.4, "1.25 eV": 1.9, "1.5 eV": 0.88, "2 eV": 0.19, "3 eV": 0.13, "5 eV": 0.28}, "colour_CIELAB": {"L*": 33, "a*": -2, "b*": -8, "C*": 8}, "sunlight_absorbed_by_an_opaque_piece_percent": 90, "daylight_through_a_10_nm_film_percent": 98, "width_of_hyperbolic_range_eV": 0.0, "absorption_of_a_small_sphere_in_water_um2_per_um3": {"400 to 700 nm": 0.61, "700 to 1350 nm": 6.2}, "mean_interband_ε2_from_800_to_2500_nm": 2.5}, "ground_state": {"method": "r²SCAN", "program": "dft", "energy_above_hull_meV_per_atom": 48, "magnetic_order": "ferromagnetic", "kind_of_order_is_decided_in_this_method": false}, "notes_on_the_results": {"notes": ["In this method it is a semimetal, whose few free carriers depend on how the Fermi level is smeared. Their plasma energy comes out about 0.8 eV (0.9 across c and 0.7 along c), which is too rough to count as a value, and the plasmon gets none either.", "Up to 8 eV, the mean ε₂ of the transitions between bands has local peaks of 3.7 at 1.0 eV, 0.91 at 3.3 eV and 2.8 at 6.4 eV. It is already over 1 at 0.3 eV, the lowest energy that is looked at, so no onset is given. But it falls under 1 higher up. Counting only energies below 5 eV, it stays there longest from 1.44 eV, and that stretch ends at 5.41 eV.", "Between 0.5 and 5 eV, a small sphere of it in water absorbs with its most prominent peak at 1.18 eV, where its cross-section for each volume is 12 μm² per μm³ and ε is 0.89 + 3.1i for the polarisation that absorbs most. The sphere's plasmon needs ε₁ near −3.5 and a small ε₂.", "From 0.40 eV to 0.57 eV, ε₁ is negative for one polarisation and positive for another. But to count as hyperbolic it has to be larger in size than ε₂ in both, and no such range is 0.05 eV wide. Within that stretch it comes nearest at 0.48 eV, where ε is −1.2 + 6.5i across c and 1.1 + 5.4i along c.", "The remaining notes are on the crystal's structure and ground state.", "Another structure of this formula, one built by analogy with a form of SrAs₂O₆, in space group P6_3/mcm, lies 6 meV per atom below the crystal.", "The magnetic order is undecided, since the lowest states are too close to rank with confidence.", "r²SCAN puts europium's filled 4f states too high, which often closes a gap, and then makes its magnetic order unreliable. In that functional the crystal's electrons nearly fill whole bands, so the real one may well be a semiconductor."]}, "run_times": {"this_property": ["r²SCAN single point with independent-particle optics (9 atoms, 800 k-points, 200-point k-mesh for the optics, 95 bands, k·p interpolation between the k-points, spin-polarised): 58 s on 16 vCPUs (Intel Xeon)."]}}